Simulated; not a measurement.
{"compound": "Cr(C6H7N)(CO)3", "formula": "C9H7CrNO3", "g_per_mol": 229.2, "ligands_with_charges_guessed_from_their_bond_lengths": {"C6H7N": "Nc1ccccc1, bound by 6 C", "CO": "[C-]#[O+], bound by 1 C"}, "crystal": "The start is a measured structure (at 150 K, Camiolo et al., 2000, doi:10.1039/a909861e; COD 7110822). As it's used here, it's in P-1 and is made of molecules, with 2 C9H7CrNO3 in a primitive cell.", "method": "Plane-wave PAW DFT in VASP 6.6.1, at 520 eV, without spin–orbit coupling. rev-vdW-DF2 relaxed the crystal, with its cell and in its starting symmetry unless a mode at Γ proved clearly unstable, and the free molecule. r²SCAN-D4, r²SCAN+rVV10 and, in all but the dearest crystals, PBE0-D4 are single points on those structures. The compound is taken to stay this crystal and to evaporate whole: melting, other crystal forms, the loss of a ligand and decomposition weren't calculated, so a value doesn't show that it can be sublimed. Each molecule is in a cube that keeps it over 9 Å from its images, with a dipole correction. The crystal's k-mesh is 3×2×2 for its energies, in a primitive cell of 7.1×7.4×9.2 Å. PBE0's exact exchange is cut off at 7 Å in both phases. No larger or smaller molecule was tried in the vapour. Every method shares rev-vdW-DF2's harmonic vibrations. The crystal has no thermal expansion or disorder, which overstates the entropy of sublimation and the pressure. The gas is ideal, with one conformer and any mirror image. Above its melting point the real pressure is the liquid's, which is lower. The vibrations come from finite differences, of 0.007 Å in the gas and 0.007 Å in the crystal, in a cell of 126 atoms at one k-point, with Phonopy and no dipole–dipole correction. Imaginary modes count as real, and none as under 8 cm⁻¹. By our own approximation, each group that can turn has a weak further spring, so that its entropy tends to a free rotor's and doesn't grow without limit.", "known_errors": ["In a check against measurements, rev-vdW-DF2 met our marks for enthalpies and temperatures, but missed our mark for changes between like compounds. They're mostly halides, carbonyls, cyclopentadienyls and β-diketonates, with no amide or alkoxide. Some vibrations, single points and gases' shapes were redone after its first scores.", "On 69 measured crystals the enthalpy's mean error was 13% in rev-vdW-DF2, 13% in r²SCAN-D4, 19% in r²SCAN+rVV10 and 11% in PBE0-D4, with biases of +8%, +3%, +17% and +3%. Part of that is the measurements', as two of one compound differ by 13% on average, in the 39 that have several. In rev-vdW-DF2 the change between 92 like pairs was off by 14 kJ/mol (81% of its mean size), with the right sign in 40 of the 53 changes of 10 kJ/mol or more.", "On 29, the kelvins at which a measured pressure is reached were off by 8%, 12%, 8% and 12%, in that order of methods, and the pressures by a mean 1.0, 1.6, 1.0 and 1.7 powers of ten. For the 16 metal-organics, hypothetical packings included, log10 of the calculated pressure over the measured one averaged +1.2, +1.9, +0.1 and +2.4, and 9 M(acac)3's entropies of sublimation were 12 to 20% too high, which r²SCAN+rVV10's high enthalpies offset.", "Hypothetical packings were off by 24% in 25 enthalpies and 15% in 6 temperatures, in rev-vdW-DF2. The worst temperature, ZrBr4's, was off by -44%.", "A second DFT program, our DFT code, repeated 44 early crystals' static energies on the same structures. It differed by a mean 1.5% in r²SCAN+rVV10, but was always lower in rev-vdW-DF2: by 4 to 7% for compounds with carbon, and by up to 18% for halides.", "In small crystals, 680 eV (six tested) or finer grids (five) moved the static energies by 0.6% at most. Another 3 Å on the least vacuum and the mesh's least repeat (eleven) moved them by up to 0.3%, or 2% in SbI3. A larger cell for the vibrations moved six crystals' entropies by up to 1.6%, and their lowest optical modes by up to 7%, but in 39 whose first cell had forces of over 0.04 eV/Å it moved the entropy by up to 6%, and in 17 of those a low mode by 10 to 58%. ", "For a random 30 early molecules of over 35 atoms, a longer search of the gas's shapes, from another seed, gained at most 0.6 kJ/mol (0.3% of the static energy). "], "spin": {"net_unpaired_electrons": "0", "about": "No other spin of the crystal's own molecule was calculated."}, "sublimation": [{"change": "Cr(C6H7N)(CO)3, crystal → Cr(C6H7N)(CO)3, gas", "static_energy_kJ_per_mol": {"rev-vdW-DF2": 124.4, "r²SCAN-D4": 124.5, "r²SCAN+rVV10": 133.5, "PBE0-D4": 119.5, "range": "14.0 kJ/mol, 11% of their mean size"}, "enthalpy_at_298_K_kJ_per_mol": {"rev-vdW-DF2": 118.2, "r²SCAN-D4": 118.2, "r²SCAN+rVV10": 127.2, "PBE0-D4": 113.2, "range": "14.0 kJ/mol, 12% of their mean size"}, "entropy_at_298_K_and_1_bar_J_per_mol_K": 212, "zero_point_change_kJ_per_mol": -5.0}], "vapour_pressure_over_the_crystal": {"°C": [25, 125, 175, 225], "log10_Pa": {"r²SCAN+rVV10": [-6.2, 1.2, 2.7], "PBE0-D4": [-3.8, 1.2, 2.8, 4.1]}, "K_at_which_it_is_133_Pa_(1_Torr)": {"rev-vdW-DF2": 444, "r²SCAN-D4": 444, "r²SCAN+rVV10": 478, "PBE0-D4": 425, "range": "53 K, 12% of their mean size"}}, "parts_of_the_first_static_energy_kJ_per_mol": {"parting_the_rigid_molecules_in_rev-vdW-DF2": 133.5, "their_relaxing_in_the_gas_in_rev-vdW-DF2": -9.0, "the_D4_term_of_r²SCAN-D4": 52.2, "the_D4_term_of_PBE0-D4": 88.3}, "in_rev-vdW-DF2": {"mean_bonds_Å": {"measured": {"Cr–C": 2.099}, "relaxed_crystal": {"Cr–C": 2.109}, "gas": {"Cr–C": 2.094}}, "crystal": {"density_g_per_cm3": 1.701, "short_contacts_between_molecules_Å": {"O···H": 2.1, "C···C": 3.17, "C···H": 2.71, "Cr···C": 4.38}, "lowest_optical_modes_at_Γ_cm-1": "39 49 55 61 67 70 71 75 83 98 98 105", "space_group": "P-1", "hall_symbol": "-P 1", "cell_Å_and_degrees": [7.053, 7.364, 9.215, 85.454, 86.025, 69.849], "fractional_sites": "Cr 0.0266 0.1669 0.2514; O 0.8853 0.8245 0.2889; O 0.6849 0.3601 0.0567; O 0.7234 0.3828 0.4752; N 0.4433 0.7376 0.2274; C 0.9409 0.9587 0.2764; C 0.8238 0.2817 0.1311; C 0.8475 0.2923 0.3909; C 0.2222 0.3486 0.2202; C 0.2317 0.2517 0.0920; C 0.2648 0.2364 0.3537; C 0.2947 0.0472 0.0949; C 0.3272 0.0321 0.3579; C 0.3610 0.9325 0.2263; H 0.4416 0.6681 0.1366; H 0.4611 0.6583 0.3243; H 0.1696 0.5064 0.2185; H 0.1890 0.3339 0.9883; H 0.2448 0.3083 0.4556; H 0.2991 0.9760 0.9949; H 0.3560 0.9485 0.4621"}, "gas": {"Cr(C6H7N)(CO)3": {"search": "The learned potential OrbMol-v2 relaxed 32 shaken starts, with any groups turned, and no other isomer tried. DFT relaxed the shape that it has in the crystal's start, and the potential's lowest. They ended within 0.3 kJ/mol. One ring was then turned halfway to its next atom and it was relaxed again, which lowered it by 0.4 kJ/mol.", "ligand_atoms_at_bonding_distance": "Cr has 9 C", "dipole_D": 6.1, "symmetry_within_0.3_Å": {"symmetry_number": 1}, "lowest_modes_cm-1": "23 80 81 91 98 113 182 312 316 347 358 389", "structure_Å": "Cr -0.067 0.183 0.194; O 1.277 1.123 2.707; O -1.497 2.821 0.132; O 2.164 1.326 -1.456; N 0.969 -1.906 -2.301; C 0.756 0.758 1.722; C -0.934 1.793 0.153; C 1.291 0.905 -0.794; C -1.625 -1.181 0.971; C -0.345 -1.748 1.176; C -1.970 -0.753 -0.332; C 0.539 -1.967 0.092; C -1.097 -0.965 -1.426; C 0.151 -1.621 -1.232; H 1.952 -2.056 -2.094; H 0.819 -1.362 -3.146; H -2.292 -0.996 1.811; H -0.023 -2.013 2.184; H -2.917 -0.240 -0.503; H 1.524 -2.400 0.270; H -1.377 -0.623 -2.423"}}}, "run_times": ["r²SCAN single point on a molecule, to choose its spin, in VASP (21 atoms): 57 s on 16 vCPUs (AMD EPYC).", "rev-vdW-DF2 relaxation of a crystal and its cell in VASP (42 atoms): 794 s on 16 vCPUs (AMD EPYC).", "rev-vdW-DF2 force constants of a crystal by finite differences in VASP, 2 runs (126 atoms): 4,937 to 5,821 s each on 16 vCPUs (AMD EPYC).", "phonons and free energies from the force constants, in Phonopy (42 atoms): 4 s on 4 vCPUs (AMD EPYC).", "single points on a crystal, up to r²SCAN+rVV10, in VASP (42 atoms): 419 s on 16 vCPUs (AMD EPYC).", "single points on a crystal, up to PBE0, in VASP (42 atoms): 1,703 s on 16 vCPUs (Intel Xeon).", "rev-vdW-DF2 single point on a molecule in its crystal's shape, in VASP (21 atoms): 89 s on 16 vCPUs (AMD EPYC).", "a search of a molecule's shapes, with the learned potential OrbMol-v2 (21 atoms): 59 s on 8 vCPUs (AMD EPYC).", "rev-vdW-DF2 relaxation of a molecule in VASP, 3 runs (21 atoms): 944 to 1,212 s each on 16 vCPUs (AMD EPYC, Intel Xeon).", "rev-vdW-DF2 force constants of a molecule by finite differences in VASP, 2 runs (21 atoms): 1,132 to 1,361 s each on 16 vCPUs (Intel Xeon).", "single points on a molecule, up to r²SCAN+rVV10, in VASP (21 atoms): 370 s on 16 vCPUs (AMD EPYC).", "single points on a molecule, up to PBE0, in VASP (21 atoms): 257 s on 16 vCPUs (AMD EPYC)."]}